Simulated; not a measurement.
{"formula": "HgSb4S8", "space_group": "C2/m", "property": "the electronic and static permittivities, Born charges and optical vibrations at Γ", "method": {"name": "the dielectric response, starting from the crystal as relaxed in PBE+D3", "program": "our DFT code", "run_in": "PBE+D3", "as_run": ["Our DFT code calculated the response to a field and the vibrations at Γ by perturbation theory in PBE+D3, for the relaxed crystal."], "by_quantity": ["birefringence: PBE+D3, of the electrons alone, at long wavelengths; in size", "refractive index: PBE+D3, of the electrons alone, at long wavelengths"], "in_general": "Perturbation theory gives the electronic permittivity and, except in most magnets, the Born charges. Where it can't take the ground state's functional, another stands in. Harmonic vibrations give the ions' part. Against measurements, r²SCAN's electronic permittivity was typically 5% off (HSE06's 2%), at worst 31% high or 66% low, and the top frequency 3%. Across 120 crystals, r²SCAN's static permittivity was typically 4% off below 20, and 21% above. Our DFT code gives the electrons' response and force constants. A repeat uses VASP. Our own scripts take slopes where runs give only forces or Berry phases, impose symmetry and sum rules, find the modes, and apply Gonze and Lee's formulas.", "caveats": ["In our tests r²SCAN's ε∞ was 7% above measurement in GaAs, but 29% in Cu₂O, whose band edge has d states."]}, "notes": ["Our DFT code calculated the response to a field and the vibrations at Γ by perturbation theory in PBE+D3, for the relaxed crystal."], "caution": "Some of these results are doubtful; see the notes after them.", "values": {"electronic_permittivity": 12.92, "static_permittivity": 91.7, "refractive_index": 3.595, "birefringence": 0.607, "lowest_optical_vibration_at_Γ_in_cm⁻¹": 28, "highest_vibration_at_Γ_without_the_longitudinal_shift_in_cm⁻¹": 468, "highest_vibration_at_Γ_with_the_longitudinal_shift_in_cm⁻¹": 468}, "structure": {"cell": {"a": 15.129, "b": 3.894, "c": 11.344, "beta": 115.52}, "sites": [["Hg", "2a", 0, 0, 0], ["Sb", "4i", 0.3342, 0, 0.1559], ["Sb", "4i", 0.3717, 0, 0.5789], ["S", "4i", 0.0256, 0, 0.809], ["S", "4i", 0.0757, 0, 0.5548], ["S", "4i", 0.2255, 0, 0.3601], ["S", "4i", 0.3059, 0, 0.9209]], "relaxed_in": "PBE+D3", "starting_structure": "a measured one from the Crystallography Open Database"}, "notes_on_the_results": {"notes": ["Electronic permittivity ε∞, with the ions held: 14.92 along b, and from 10.60 to 13.25 in the plane of a and c, with a mean of 12.92. Well below the gap and above the vibrations, the mean gives a refractive index of 3.595, and the birefringence is 0.607. Light that passes straight through the layers has indices of 3.627 and 3.862, which differ by 0.235. In PBE+D3, whose gaps are usually too narrow, the least direct gap is only 1.22 eV, so the index and the figures that follow from it may be too large. In our tests r²SCAN's ε∞ was 7% above measurement in GaAs, but 29% in Cu₂O, whose band edge has d states.", "Born charges in e, as means over directions, with their range over an element's sites: Hg +1.64, Sb +4.82 to +5.09, S −2.98 to −2.10.", "Static permittivity, with the ions free and the cell held: 232 along b, and from 17.2 to 26.2 in the plane of a and c, with a mean of 91.7. For a field straight across the layers it is 18.1. Of the 78.8 that the ions add to the mean, 36.5 comes from the vibration at 74 cm⁻¹ (kinetic energy 75% S, 15% Sb and 10% Hg), 25.0 from that at 28 cm⁻¹ (63% Sb and 29% Hg) and 9.20 from that at 43 cm⁻¹ (60% Sb and 36% Hg). The polar vibrations' mean frequency, weighted by what each adds and taken over inverse squares, is 43 cm⁻¹.", "Optical vibrations at Γ, without the longitudinal shift, run from 28 to 468 cm⁻¹, and number 36. The lowest one's kinetic energy is 63% Sb and 29% Hg, and the highest one's 100% S. With the field that a long polar wave brings, the polar vibrations reach 362 cm⁻¹ at most, so the highest frequency is still the 468 of one that isn't polar."], "on_the_method": {"caveats": ["In PBE+D3, whose gaps are usually too narrow, the least direct gap is only 1.22 eV, so the index and the figures that follow from it may be too large."]}}, "run_times": {"this_calculation": ["Our DFT code, PBE+D3 DFPT Γ-point phonons, permittivity and Born charges with their ground state (13 atoms, 96 k-points, 448-point k-mesh for the field's response in a reduced basis): 4.6 min on 16 vCPUs (AMD EPYC).", "Our DFT code, PBE+D3 DFPT Γ-point phonons with their ground state (13 atoms, 400 k-points): 26 min on 16 vCPUs (AMD EPYC).", "Together these used 8.1 vCPU-hours."]}}